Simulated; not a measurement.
{"formula": "CdSnAsP", "space_group": "I2_12_12_1", "property": "self-trapping of a carrier as a small polaron", "of": {"carrier": "electron"}, "method": {"name": "r²SCAN+rVV10 supercell at one k-point, searched from several distortions in PBEsol, with the carrier's self-interaction avoided by taking its energy from an orbital of the distorted, neutral cell and its forces from a run with a twentieth of it", "program": "VASP 6.6.1, with our DFT code for the permittivities", "known_error": "In 34 cases in oxides and halides, of which only three were free holes, it agreed with measurement on whether a carrier traps itself."}, "notes": ["A starting distortion around a single atom was calculated for Sn, and for no other element.", "The values leave out spin–orbit coupling."], "caution": "Some of these results are doubtful; see the notes after them.", "values": {"trapping_energy_eV": 0.0}, "structure": {"cell": {"a": 5.967, "b": 6.04, "c": 11.78}, "sites": [["Cd", "4c", 0, 0.25, 0.1157], ["Sn", "4c", 0, 0.25, 0.6237], ["As", "4a", 0.2479, 0, 0.25], ["P", "4b", 0.25, 0.5122, 0]], "relaxed_in": "r²SCAN+rVV10", "starting_structure": "a calculated one, made by putting other elements into a structure from the Materials Project or the Crystallography Open Database and relaxing it with the learned potential PET-OMat"}, "ground_state": {"method": "r²SCAN+rVV10", "program": "our DFT code", "energy_above_hull_meV_per_atom": 4, "magnetic_order": "none"}, "notes_on_the_results": {"notes": ["The supercell has 48 atoms, and its images lie 11.2 Å apart. In that cell, at one mean-value k-point, away from Γ, VASP relaxed two starting distortions with PBEsol, in which none bound the electron, and then the likeliest of them with r²SCAN+rVV10. In r²SCAN+rVV10, at that k-point, the undistorted cell's lowest empty orbital is 32% on P, 27% on As, 26% on Sn and 14% on Cd, counting only what lies within spheres about the atoms, which would miss much of it if it is s-like.", "No self-trapped electron was found. From the likeliest starting structure it spread too far to count as localised in both functionals, even when the forces that it exerts on the atoms were artificially increased. So the trapping energy is given as 0. A large polaron, wider than the cell, isn't ruled out.", "Another form of this crystal is 2 meV per atom lower, so this one may be unstable to a distortion that this supercell can't hold.", "The remaining notes are on the crystal's structure and ground state.", "In r²SCAN+rVV10, a gap as narrow as this crystal's is often half the real one, or less."]}, "run_times": {"this_property": ["Our DFT code, r²SCAN single point, 2 runs (8 atoms): 11 s (48 k-points) and 15 s (200 k-points) on 4 vCPUs (AMD EPYC).", "Our DFT code, r²SCAN single point with band energies (8 atoms, 135 k-points, bands at 115 k-points): 12 s on 16 vCPUs (AMD EPYC).", "Our DFT code, r²SCAN single point with band energies (8 atoms, 135 k-points, bands at 4 k-points): 16 s on 4 vCPUs (AMD EPYC).", "Our DFT code, r²SCAN DFPT permittivity and Born charges with their ground state (8 atoms, 48 k-points): 4.8 min on 4 vCPUs (AMD EPYC).", "Our DFT code, r²SCAN DFPT Γ-point phonons with their ground state (8 atoms, 48 k-points): 12 min on 16 vCPUs (AMD EPYC).", "pydefect, finite-size charge corrections: 3 s on 4 vCPUs (AMD EPYC)."]}}